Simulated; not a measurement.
{"formula": "Ag2CdSnTe4", "space_group": "I-42m", "property": "effective masses", "method": {"name": "r²SCAN+rVV10 without spin–orbit coupling or phonons, as the bare bands' conductivity masses, averaged over each edge's carriers at 300 K", "program": "The DFT code and BoltzTraP2 26.3.1"}, "notes": ["A carrier's mass is the harmonic mean over directions.", "The distance to the next band is the least at one k-point, among the states within 0.1 eV of the edge.", "A density-of-states mass gives the effective density of states at 300 K, and can lie under the conductivity mass where a band isn't parabolic.", "Spin–orbit coupling on its heavy atoms can change the masses markedly.", "Spin–orbit coupling splits a degenerate valence top, and can make the holes' density-of-states mass lighter.", "The remaining notes are on the crystal's structure and ground state.", "r²SCAN+rVV10 puts Cu's and Ag's filled d levels too high, so such a compound's gap is typically 0.6 to 1.1 eV too narrow, and can close.", "With spin–orbit coupling a gap in r²SCAN+rVV10 is usually too narrow, so it needn't be nearer the real one than the gap without."], "caution": "Some of these results are doubtful; see the notes after them.", "values": {"electron_mass_mₑ": 0.05, "electron_masses_by_direction_mₑ": {"in the ab plane": 0.047, "along c": 0.057}, "electron_density_of_states_mass_mₑ": 0.04, "effective_density_of_conduction_states_at_300_K_per_cm3": 2e+17, "conduction_bottom_at": "Γ", "distance_to_the_next_conduction_band_eV": 1.65, "hole_mass_mₑ": 0.44, "hole_masses_by_direction_mₑ": {"in the ab plane": 0.42, "along c": 0.47}, "hole_density_of_states_mass_mₑ": 0.99, "effective_density_of_valence_states_at_300_K_per_cm3": 2.5e+19, "valence_top_at": "Γ", "distance_to_the_next_valence_band_eV": 0.0}, "structure": {"cell": {"a": 6.415, "c": 12.946}, "sites": [["Ag", "4d", 0, 0.5, 0.25], ["Cd", "2a", 0, 0, 0], ["Sn", "2b", 0, 0, 0.5], ["Te", "8i", 0.2457, 0.2457, 0.3712]], "relaxed_in": "r²SCAN+rVV10", "starting_structure": "a calculated one, made by putting other elements into a structure from the Materials Project or the Crystallography Open Database and relaxing it with the learned potential PET-OMat"}, "ground_state": {"method": "r²SCAN+rVV10", "program": "dft", "energy_above_hull_meV_per_atom": 26, "magnetic_order": "none"}, "notes_on_the_results": {"notes": ["Two bands meet at the valence top.", "Spin–orbit coupling may invert these bands, which would make these masses false.", "The gap of these bands, 0.15 eV, is well under HSE06's with spin–orbit coupling, 0.35, so a light band's mass is probably too light."], "on_the_method": {"known_error": "Spin–orbit coupling takes much of this crystal's gap, so these masses can be far off, which our tests don't cover."}}, "run_times": {"this_property": ["r²SCAN+rVV10 single point with band energies (8 atoms, 5×5×5 k-mesh, bands at 27 k-points): 25 s on 4 vCPUs (AMD EPYC).", "r²SCAN+rVV10 single point with band energies, 5 runs (8 atoms, 5×5×5 k-mesh): from 23 s (bands at 250 k-points) to 41 s (bands at 115 k-points) on 16 vCPUs, summing to 2.5 min.", "BoltzTraP2, band interpolation and Boltzmann transport (8 atoms, 4 bands, 611 irreducible k-points): 12 s on 4 vCPUs (AMD EPYC).", "Together these used 42 vCPU-minutes."]}}